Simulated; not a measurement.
{"material": "amorphous Ge₅₀Sb₁₀Sn₁₀Te₃₀", "nominal_atomic_percent": {"Ge": 50.0, "Sb": 10.0, "Sn": 10.0, "Te": 30.0}, "how_its_cells_were_made": "A learned potential (a NEP) cooled 6 melts of about 100 atoms (starting temperature 1200 K) at 0.7 K/ps, under 0.3 GPa, and another, PET-MAD, annealed them. VASP, in r²SCAN+rVV10 without spin, then relaxed each glass's atoms and volume at 0 K. The melts were cooled under a load, which was chosen to bring six trial glasses near their measured densities. So fast a quench leaves more disorder than a real glass has, and the composition may really crystallise or unmix.", "cell": "Number 5 of 6. One cell's values scatter about the glass's.", "atoms_in_the_cell": {"Ge": 50, "Sb": 10, "Sn": 10, "Te": 30}, "structure": {"method": "A learned potential's quench, last relaxed in r²SCAN+rVV10 by our DFT code.", "cubic_cell_side_angstrom": 14.171, "positions_angstrom": {"Ge": [[12.4, 7.6, 10.4], [6.49, 2.34, 12.44], [1.46, 6.16, 0.83], [12.87, 10.65, 3.99], [6.81, 1.99, 8.82], [1.49, 13.93, 3.22], [0.21, 2.79, 12.82], [5.37, 0.1, 12.34], [7.29, 6.7, 12.82], [11.43, 0.39, 0.16], [8.49, 8.87, 12.71], [4.19, 0.56, 0.34], [13.7, 8.26, 12.4], [12.15, 3.51, 11.9], [13.3, 7.04, 3.84], [12.05, 5.05, 9.94], [9.3, 8.91, 2.66], [6.48, 12.85, 6.77], [1.85, 8.07, 9.53], [11.97, 7.41, 13.94], [6.61, 10.51, 13.04], [0.06, 3.38, 4.88], [12.94, 1.22, 9.68], [0.14, 10.68, 12.45], [4.17, 12.72, 5.96], [10.53, 12.7, 7.16], [4.17, 2.9, 1.22], [10.2, 9.09, 0.32], [9.08, 0.56, 7.57], [12.47, 5.16, 5.09], [10.08, 1.87, 4.75], [1.44, 6.67, 12.56], [8.72, 5.17, 14.08], [6.79, 5.66, 10.57], [11.04, 5.1, 13.46], [6.38, 13.71, 9.07], [0.62, 2.07, 2.75], [3.99, 11.08, 1.7], [7.75, 2.96, 0.32], [11.49, 8.66, 3.88], [11.13, 12.21, 4.76], [7.16, 10.57, 7.32], [9.39, 10.86, 8.43], [12.16, 4.18, 1.26], [11.93, 6.5, 7.13], [13.32, 6.33, 1.54], [13.29, 2.02, 0.8], [4.36, 5.53, 9.71], [9.01, 6.31, 2.15], [2.05, 3.96, 1.93]], "Sb": [[7.49, 12.98, 13.53], [0.65, 10.81, 5.8], [9.99, 4.87, 8.18], [7.72, 0.36, 5.1], [10.21, 9.25, 10.59], [8.21, 3.38, 10.63], [0.5, 2.32, 7.34], [6.4, 3.08, 2.66], [1.28, 10.66, 9.96], [3.4, 10.42, 4.85]], "Sn": [[3.8, 10.73, 12.97], [0.27, 13.74, 5.93], [1.92, 4.3, 11.21], [3.46, 2.24, 6.84], [3.44, 8.73, 7.39], [1.56, 7.52, 4.87], [7.58, 6.57, 6.14], [4.22, 12.46, 10.28], [11.13, 11.7, 0.38], [5.19, 6.98, 0.43]], "Te": [[10.56, 4.28, 3.39], [4.33, 2.79, 9.6], [8.23, 7.25, 9.04], [3.89, 0.48, 4.17], [10.37, 8.51, 6.27], [6.84, 2.85, 6.29], [12.85, 12.91, 8.36], [2.64, 8.02, 2.23], [5.47, 9.84, 9.23], [6.55, 5.89, 3.09], [6.74, 9.22, 5.18], [4.72, 6.12, 7.08], [11.15, 2.29, 7.17], [0.24, 4.93, 8.67], [6.31, 9.58, 1.41], [10.77, 1.18, 11.82], [8.46, 12.63, 10.3], [9.21, 11.82, 3.05], [9.35, 1.23, 1.51], [1.86, 13.58, 0.55], [2.69, 13.69, 7.95], [5.84, 13.21, 1.8], [13.67, 11.03, 1.53], [3.72, 7.97, 12.1], [12.16, 0.3, 3.9], [11.85, 11.53, 11.64], [2.41, 4.68, 4.47], [13.62, 8.9, 8.39], [0.8, 0.62, 11.35], [4.57, 4.1, 13.08]]}}, "density": {"method": "The volume that VASP's r²SCAN+rVV10 gave after the learned potential's quench.", "known_error": "It was about 4% under the measured density in 32 chalcogenide glasses and films.", "g_per_cm3": 5.76}, "thermal_conductivity": {"method": "Calculated by the harmonic theory of Allen and Feldman, in r²SCAN+rVV10 without spin, by our plane-wave PAW DFT code. That relaxed the cell's atoms again at its volume, to 0.003 eV/Å, and found its force constants by perturbation theory, at 300 eV and Γ. They were interpolated to 4×4×4 wavevectors. The long-ranged forces of the Born charges are left out in this cell, where the filled and empty levels at that k-point, which may be a defect's, lie within 0.5 eV, and the levels there are smeared by 0.05 eV. A mode's diffusivity sums its couplings to the others by the heat flux, and we gave that sum's delta function a Gaussian's standard deviation of 0.37 meV, which is four spacings of the lower half of the modes. The modes have Bose–Einstein statistics, and the structure is frozen at every temperature. Anharmonicity, the long free paths of sound waves, any electrons' heat and a film's interfaces are left out.", "known_error": "It usually reads low, and it failed its check on changes. For about 35 chalcogenide glasses and films at room temperature, it gave a median of about 0.75 of the measured value, and 0.6 to 1.15 for eight in ten. Most bulk selenides read about 0.7, as did Ge₂Sb₂Te₅, the best-measured film, while one laboratory's films and two Te-rich glasses mostly read high. It followed the changes among bulk Ge–Ga–Se glasses, but among like tellurides it did worse than assuming none. Other temperatures are unchecked, and many such glasses soften or crystallise below 600 K.", "at_300_k_w_per_m_k": 0.189, "along_x_y_and_z_at_300_k_w_per_m_k": [0.179, 0.195, 0.191], "by_temperature_w_per_m_k": {"100 K": 0.173, "150 K": 0.182, "200 K": 0.186, "250 K": 0.188, "300 K": 0.189, "400 K": 0.19, "500 K": 0.19, "600 K": 0.19}}, "run_times": ["r²SCAN+rVV10 relaxation, perturbation theory and Allen–Feldman sums in our DFT code (100 atoms): 976 s on 16 vCPUs (AMD EPYC)."]}